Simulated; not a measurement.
{"series": "Ni(CH2CHCH2)2*, on the clean faces of conductors", "what_changes": "the face", "about": "These values are gathered from the members' own records, and the series may have further members that aren't given here. A pair of members is compared in the methods that have both. The methods disagree on it if two put it in opposite orders, each by more than any stated margin, and it's otherwise too close to tell if one is within that margin. Signs are counted likewise. A percentage is null where the mean size is within the margin. Agreement between methods doesn't show that they're right.", "quantities": [{"quantity": "the energy of Ni(CH2CHCH2)2(g) → Ni(CH2CHCH2)2*, in eV", "methods_and_checks": ["Plane-wave PAW DFT. rev-vdW-DF2 made the structures and vibrations, from starts that learned potentials proposed, and r²SCAN+rVV10, optB88-vdW and RPBE are single points on those structures. optB88-vdW is close kin to rev-vdW-DF2, so their agreement shows little, and RPBE has no dispersion, so it binds large fragments too weakly. A star marks what is adsorbed. Each fragment is alone in its cell on a clean face, where a film that grows is crowded and rough. Energies are electronic, with no zero-point energy unless they say so. Against 9 binding energies of H, O and small molecules on Ru, Rh and Ir, derived from measurements, the mean absolute error was 0.33 eV (29% of the mean size) in rev-vdW-DF2, 0.49 (43%) in r²SCAN+rVV10, 0.33 (29%) in optB88-vdW and 0.29 (25%) in RPBE. In rev-vdW-DF2, all of them were too strong. RPBE's error is mostly that of NH₃ and two alkanes, which it binds too weakly or not at all. In rev-vdW-DF2, 7 differences between them of over 0.2 eV (0.61 on average) were 25% off, and 100% had the right sign. So rev-vdW-DF2 missed our pass mark (0.2 eV and 25%, with differences under 50% off and 85% right in sign). Trends between faces are barely tested. No measured case had a halogen, a precursor or a large ligand, or was on Mo or a compound. In all 26 whole reactions that were checked against tabulated enthalpies (of metal halides, carbonyls and RuO₄), all four methods put the way from the gaseous precursor to the film too far uphill, by a mean 1.6 to 1.9 eV a molecule (47% to 57% of the mean size). Their spread doesn't show this error, and how it's shared among the steps is unknown."], "members": [{"member": "Ni(111)", "rev-vdW-DF2": -2.07, "r²SCAN+rVV10": -2.34, "optB88-vdW": -1.94, "RPBE": -0.03}, {"member": "NiAl(100)", "rev-vdW-DF2": -3.7, "r²SCAN+rVV10": -3.99, "optB88-vdW": -3.73, "RPBE": -2.12}, {"member": "NiAl(110)", "rev-vdW-DF2": -0.97, "r²SCAN+rVV10": -1.1, "optB88-vdW": -0.99, "RPBE": 0.56}, {"member": "NiSi(010)", "note": "In DFT 1 of its 5 starts didn't stay whole, and the lowest of those became Ni(CH2CHCH2)* + CH2CHCH2*, so this minimum may be a high and short-lived one, whose energy is no guide to how strongly the face binds it.", "rev-vdW-DF2": -3.43, "r²SCAN+rVV10": -4.0, "optB88-vdW": -3.36, "RPBE": -1.68}, {"member": "NiSi(111)", "rev-vdW-DF2": -3.2, "r²SCAN+rVV10": -3.56, "optB88-vdW": -3.25, "RPBE": -1.78}, {"member": "NiSi₂(111)", "rev-vdW-DF2": -2.9, "r²SCAN+rVV10": -3.17, "optB88-vdW": -2.99, "RPBE": -1.52}, {"member": "Ni₂Al₃(10-11)", "note": "In DFT 1 of its 4 starts didn't stay whole, and the lowest of those became Ni(CH2CHCH2)* + CH2CHCH2*, so this minimum may be a high and short-lived one, whose energy is no guide to how strongly the face binds it.", "rev-vdW-DF2": -3.34, "r²SCAN+rVV10": -3.45, "optB88-vdW": -3.48, "RPBE": -2.15}, {"member": "δ-Ni₂Si(100)", "rev-vdW-DF2": -3.05, "r²SCAN+rVV10": -3.36, "optB88-vdW": -2.93, "RPBE": -1.37}], "agreement": {"margin": 0.05, "all methods but RPBE": {"on_each_member's_sign": {"agree": 8, "disagree": 0}, "on_each_pair's_order": {"agree": 24, "disagree": 3, "too_close_to_tell": 1}}, "all methods": {"on_each_member's_sign": {"agree": 6, "disagree": 1, "too_close_to_tell": 1}, "on_each_pair's_order": {"agree": 22, "disagree": 4, "too_close_to_tell": 2}}, "r²SCAN+rVV10 against rev-vdW-DF2": {"on_each_member's_sign": {"agree": 8, "disagree": 0}, "on_each_pair's_order": {"agree": 26, "disagree": 1, "too_close_to_tell": 1}, "mean_difference": -0.289, "mean_absolute_difference_as_percent_of_the_mean_size": 10.2, "mean_absolute_difference_in_changes_between_members_as_percent_of_their_mean_size": 16.5}, "optB88-vdW against rev-vdW-DF2": {"on_each_member's_sign": {"agree": 8, "disagree": 0}, "on_each_pair's_order": {"agree": 26, "disagree": 2}, "mean_difference": -0.00125, "mean_absolute_difference_as_percent_of_the_mean_size": 2.9, "mean_absolute_difference_in_changes_between_members_as_percent_of_their_mean_size": 12.1}, "RPBE against rev-vdW-DF2": {"on_each_member's_sign": {"agree": 6, "disagree": 1, "too_close_to_tell": 1}, "on_each_pair's_order": {"agree": 24, "disagree": 3, "too_close_to_tell": 1}, "mean_difference": 1.57, "mean_absolute_difference_as_percent_of_the_mean_size": 55.5, "mean_absolute_difference_in_changes_between_members_as_percent_of_their_mean_size": 31.5}}}]}